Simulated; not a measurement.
{"formula": "Zr2TiIn", "space_group": "C2/m", "property": "magnetic ordering temperature, exchange couplings and magnons", "method": {"name": "r²SCAN linear response, with a classical Monte Carlo", "program": "The DFT code and UppASD 6.0.2"}, "notes": ["The spins are turned slightly, with all the electrons free to relax, and the energy is mapped on E = −Σ J e·e over pairs of unit vectors, so a positive J favours parallel spins.", "The model leaves out anisotropy, which can hold a collinear order against a small gain.", "The Curie–Weiss temperature is much rougher than an ordering temperature, and can have the wrong sign where couplings compete.", "A coupling's neighbours are the number of such pairs that an atom of its first site has, on average.", "The remaining notes are on the crystal's structure and ground state.", "r²SCAN can give a metal moments that are too large, or that the real one lacks, and can choose the wrong order."], "caution": "Some of these results are doubtful; see the notes after them.", "structure": {"cell": {"a": 10.418, "b": 6.343, "c": 5.257, "beta": 99.5}, "sites": [["Zr", "8j", 0.1222, 0.2512, 0.2841], ["Ti", "4i", 0.1177, 0, 0.7909], ["In", "4i", 0.3618, 0, 0.2053]], "relaxed_in": "r²SCAN", "starting_structure": "a calculated one from the Alexandria database"}, "values": {"neel_temperature_K": null, "mean_field_temperature_K": null, "curie_weiss_temperature_K": -649, "model_keeps_the_order": false, "magnon_bandwidth_meV": null, "mean_spins_with_what_they_induce_μB": {"Ti": 1.61}, "chief_couplings": [{"pair": "Ti–Ti", "distance_Å": 3.55, "neighbours": 1, "spins": "opposed", "J_meV": -54.8}, {"pair": "Ti–Ti", "distance_Å": 3.59, "neighbours": 1, "spins": "opposed", "J_meV": -30.9}, {"pair": "Ti–Ti", "distance_Å": 4.53, "neighbours": 2, "spins": "opposed", "J_meV": -7.1}, {"pair": "Ti–Ti", "distance_Å": 5.46, "neighbours": 2, "spins": "opposed", "J_meV": -2.3}, {"pair": "Ti–Ti", "distance_Å": 6.1, "neighbours": 4, "spins": "parallel", "J_meV": -7.3}, {"pair": "Ti–Ti", "distance_Å": 6.34, "neighbours": 2, "spins": "parallel", "J_meV": -4.0}, {"pair": "Ti–Ti", "distance_Å": 7.27, "neighbours": 2, "spins": "opposed", "J_meV": -3.8}]}, "ground_state": {"method": "r²SCAN", "program": "dft", "energy_above_hull_meV_per_atom": 42, "magnetic_order": "antiferromagnetic"}, "notes_on_the_results": {"notes": ["In this calculation it is a metal.", "All of one atom's couplings add up to: Ti +76.4 meV. In such a sum each counts as positive where it favours this order. The model fades them out between 12 and 24 Å, and each sum is of the faded ones, though the chief couplings are given whole. In the model, parallel spins lie 122 meV per spin above this order, with the structure held.", "Cooled in UppASD, the model ends in a spiral or canted state, 11 meV per spin below this order. That gain is 22.0% of the cooled state's energy. In that state the Ti–Ti pairs at 4.53 Å that are opposed in this order have a mean cosine of +0.12, and the Ti–Ti pairs at 6.10 Å that are parallel in this order have a mean cosine of −0.45.", "In a classical Monte Carlo (UppASD) the cooled state orders at 127 K, against 378 K in mean field. Since that state isn't the collinear order that was calculated, neither of its temperatures is given as a value. Couplings from small turns may not hold so far from the calculated order, so they suggest only that turning some spins would lower it.", "The response is on a k-mesh of 512 points, with a smearing of 0.1 eV.", "A metal's distant couplings converge slowly. In our test on 142 metals of up to 16 atoms, by the force theorem, a k-mesh 1.5 times as fine, with the couplings faded out by 36 Å, changed the mean-field temperature by a median 1%. It changed those stiffnesses and magnon speeds that we would give as values by a median 3%, and one in ten by over 14%, and it reversed the order's stability against small turns in 9 of the metals."]}, "run_times": {"this_property": ["r²SCAN single point (8 atoms, 105 k-points, spin-polarised, light settings): 31 s on 4 vCPUs (Intel Xeon).", "r²SCAN single point with exchange couplings (8 atoms, 512 k-points, spin-polarised): 26 min on 16 vCPUs (Intel Xeon).", "UppASD, classical Heisenberg Monte Carlo temperature scan with the model's ground state (2 spins and 678 couplings per cell, supercells of some thousands of spins): 4.3 min on 2 vCPUs (Intel Xeon).", "Together these used 7.1 vCPU-hours."]}}